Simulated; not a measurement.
{"formula": "C15H14O4", "space_group": "P-1", "property": "effective masses", "method": {"name": "r²SCAN+rVV10 without spin–orbit coupling or phonons, as the bare bands' conductivity masses, averaged over each edge's carriers at 300 K", "program": "The DFT code and BoltzTraP2 26.3.1"}, "notes": ["A carrier's mass is the harmonic mean over directions.", "The distance to the next band is the least at one k-point, among the states within 0.1 eV of the edge.", "A density-of-states mass gives the effective density of states at 300 K, and can lie under the conductivity mass where a band isn't parabolic.", "Values are capped at 50 mₑ. A heavier mass is only rough, and the interpolation's noise can make it far too light.", "Coordinates of k are in the reciprocal axes of the conventional cell.", "The remaining notes are on the crystal's structure and ground state.", "In a crystal of molecules, the gap in r²SCAN+rVV10 was typically 35 to 45% narrower than by G₀W₀ in our tests."], "values": {"electron_mass_mₑ": 10, "electron_masses_by_direction_mₑ": {"at 9° from [1−10]": 4.9, "at 2° from [110]": 15, "at 2° from the normal to the ab plane": 49}, "electron_density_of_states_mass_mₑ": 7.4, "effective_density_of_conduction_states_at_300_K_per_cm3": 5.1e+20, "conduction_bottom_at": "Γ", "distance_to_the_next_conduction_band_eV": 0.06, "hole_mass_mₑ": 35, "hole_masses_by_direction_mₑ": {"at 18° from [1−10]": 18, "at 19° from [110]": "over 50", "at 17° from the normal to the ab plane": "over 50"}, "hole_density_of_states_mass_mₑ": 16, "effective_density_of_valence_states_at_300_K_per_cm3": 1.6e+21, "valence_top_at": "zone-boundary point k = (0.5, 0.5, 0.5)", "distance_to_the_next_valence_band_eV": 0.01}, "structure": {"cell": {"a": 7.2, "b": 8.595, "c": 10.429, "alpha": 80.19, "beta": 76.31, "gamma": 85.64}, "sites": [["C", "2i", 0.024, 0.3378, 0.1606], ["C", "2i", 0.0527, 0.4635, 0.2229], ["C", "2i", 0.0799, 0.4097, 0.7705], ["C", "2i", 0.1393, 0.6607, 0.8898], ["C", "2i", 0.1269, 0.2277, 0.4536], ["C", "2i", 0.1663, 0.1162, 0.5575], ["C", "2i", 0.1771, 0.2147, 0.131], ["C", "2i", 0.2169, 0.4729, 0.2852], ["C", "2i", 0.2412, 0.4085, 0.8218], ["C", "2i", 0.272, 0.5351, 0.8803], ["C", "2i", 0.2553, 0.3471, 0.3918], ["C", "2i", 0.3336, 0.1207, 0.6031], ["C", "2i", 0.3698, 0.0059, 0.7201], ["C", "2i", 0.423, 0.3515, 0.4365], ["C", "2i", 0.4615, 0.2397, 0.54], ["H", "2i", -0.0065, 0.2253, 0.423], ["H", "2i", 0.0563, 0.3127, 0.7229], ["H", "2i", 0.063, 0.0274, 0.6079], ["H", "2i", 0.1583, 0.7563, 0.9403], ["H", "2i", 0.2242, 0.0019, 0.0871], ["H", "2i", 0.2504, 1.0103, 0.8068], ["H", "2i", 0.3438, 0.3096, 0.8152], ["H", "2i", 0.3346, 0.7601, 0.129], ["H", "2i", 0.3984, 0.5357, 0.9195], ["H", "2i", 0.5005, 0.0303, 0.7473], ["H", "2i", 0.4096, 0.7536, 0.4245], ["H", "2i", 0.4639, 0.8395, -0.008], ["H", "2i", 0.3823, 0.8847, 0.6994], ["H", "2i", 0.4784, 0.5557, 0.6111], ["O", "2i", 0.116, 0.0841, 0.1081], ["O", "2i", 0.3099, 0.5937, 0.2545], ["O", "2i", 0.3456, 0.2381, 0.1244], ["O", "2i", 0.3636, 0.8605, 0.0692]], "relaxed_in": "r²SCAN+rVV10", "starting_structure": "a measured one from the Crystallography Open Database"}, "ground_state": {"method": "r²SCAN+rVV10", "program": "dft", "energy_above_hull_meV_per_atom": 164, "magnetic_order": "none"}, "notes_on_the_results": {"notes": ["Holes, whose edge lies at the zone-boundary point k = (0.5, 0.5, 0.5): 18.0 mₑ at 18° from [1−10], 57 at 19° from [110] and 80 at 17° from the normal to the ab plane, with a harmonic mean of 35.0. Their density-of-states mass, with all bands and valleys, is 15.6 mₑ. At the edge's own wavevector, the next band lies 0.05 eV lower. Among the states within 0.1 eV of the edge, that vertical distance falls to about 0.01 eV.", "The remaining notes are on the crystal's structure and ground state.", "Its volume ends 9% smaller than in the measured structure from which it began. The calculation leaves out thermal and zero-point expansion."], "on_the_method": {"known_error": "We have no test on crystals of molecules or on bands as narrow as its electrons' and holes', whose masses depend strongly on the functional, and whose real carriers often hop as small polarons."}}, "run_times": {"this_property": ["r²SCAN+rVV10 single point with band energies, 4 runs (66 atoms, 18 k-points): from 27 s (bands at 50 k-points) to 1.9 min (bands at 320 k-points) on 16 vCPUs (Intel Xeon), summing to 5.0 min.", "BoltzTraP2, band interpolation and Boltzmann transport (66 atoms, 9 bands, 290 irreducible k-points): 3 s on 4 vCPUs (Intel Xeon).", "Together these used 80 vCPU-minutes."]}}